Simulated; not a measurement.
{"formula": "LiAuC2", "space_group": "P-6m2", "property": "refractive index and optical absorption", "method": {"name": "r²SCAN by independent particles, moved to HSE06's gap, without excitons, local fields, phonons or spin–orbit coupling", "program": "dft", "known_error": "In our tests on 54 crystals with direct gaps over 1.2 eV, it missed the refractive index measured below the gap by 3% on average, while Abbe numbers were about a quarter too high, and absorption near the edge was often only half the measured."}, "notes": ["Local fields, which are strong in a molecule or a molecular ion, would lower the index most along its bonds, and can halve the birefringence. If p, d or f levels of Au form a band edge, spin–orbit coupling mixes them, which can brighten a weak or forbidden transition, though not one that parity forbids.", "The onsets share the error of HSE06's gap. In our tests on 150 semiconductors to which it gave 1 to 4 eV, HSE06 missed the measured gap by 0.3 eV on average, and was up to about 1 eV too narrow in ionic ones.", "The remaining notes are on the crystal's structure and ground state.", "In an intermetallic compound, boride, carbide or silicide of a transition metal, the gap in r²SCAN can be too wide as well as too narrow.", "With spin–orbit coupling a gap in r²SCAN is usually too narrow, so it needn't be nearer the real one than the gap without."], "caution": "Some of these results are doubtful; see the notes after them.", "values": {"refractive_index_at_long_wavelengths": 2.3, "electronic_permittivity": 5.28, "refractive_index_at_589_nm": 2.51, "refractive_index_at_589_nm_by_polarisation": {"across c": 2.22, "along c": 3.0}, "birefringence_at_long_wavelengths": 0.667, "birefringence_at_589_nm": 0.778, "abbe_number": null, "onset_of_direct_absorption_at_1_per_μm_eV": 2.77, "onset_above_band_gap_eV": 0.65, "onset_of_direct_absorption_at_10_per_μm_eV": 2.94, "direct_absorption_at_589_nm_per_μm": 0, "efficiency_of_an_ideal_solar_cell_0.5_μm_thick_by_direct_absorption_percent": 6.1}, "structure": {"cell": {"a": 3.786, "c": 5.2}, "sites": [["Li", "1a", 0, 0, 0], ["Au", "1d", "1/3", "2/3", 0.5], ["C", "2h", "1/3", "2/3", 0.1191]], "relaxed_in": "r²SCAN", "starting_structure": "a calculated one from the Materials Project"}, "ground_state": {"method": "r²SCAN", "program": "dft", "energy_above_hull_meV_per_atom": 450, "magnetic_order": "none"}, "notes_on_the_results": {"notes": ["Every transition is moved up by 0.72 eV, which makes the least direct gap 2.51 eV, as in HSE06. The band gap in HSE06 is 2.12 eV, and without phonons nothing is absorbed between the two.", "The transition across r²SCAN's least direct gap, at L, is forbidden or nearly so: its Kane energy 2|p|²/m is under 0.01 eV. The first transition at that point whose mean Kane energy is 1 eV or more lies 0.27 eV higher.", "The polarisations' onsets lie close together: their spread, from where one reaches 1 per μm to where all do, is 0.03 eV.", "Up to 10 eV, the mean ε₂, smoothed by 0.1 eV, has peaks of 6.1 at 3.7 eV, 5.5 at 6.1 eV and 2.5 at 8.9 eV.", "The mean index rises by 0.2541 from 656 to 486 nm, for an Abbe number of 6.0, which doesn't count, since the crystal absorbs at or near those wavelengths.", "Sunlight (AM1.5G) offers 12.1 mA/cm² above the band gap of 2.12 eV, of which a film 500 nm thick on a mirror, with no reflection at its front, absorbs 3.7 by direct transitions. With only the radiative loss of a perfect absorber with that gap, a film's efficiency would be 6.1%. With so indirect a gap a real film also absorbs with a phonon's help, as silicon does, and could be far more efficient.", "Spin–orbit coupling, which is left out, narrows the least direct gap by 0.30 eV, and may move the onsets by as much."]}, "run_times": {"this_property": ["HSE06 single point with band energies (4 atoms, 180 k-points, bands at 5 k-points): 14 s on 16 vCPUs (Intel Xeon).", "r²SCAN single point with independent-particle optics (4 atoms, 384 k-points, 30 bands, k·p interpolation between the k-points): 29 s on 4 vCPUs (Intel Xeon).", "r²SCAN single point with independent-particle optics (4 atoms, 384 k-points, 1 k-point for the optics, 7 empty bands): 7 s on 4 vCPUs (Intel Xeon).", "Together these used 6.1 vCPU-minutes."]}}